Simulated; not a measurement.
{"formula": "LaRu4Sb12", "space_group": "Im-3", "property": "relaxed structure and ground state", "method": {"name": "optB86b-vdW", "program": "VASP 6.6.1", "in_general": "The crystal is relaxed with density functional theory in VASP, a plane-wave PAW code, using optB86b-vdW, a nonlocal van der Waals functional, with spin. DFT starts from a learned potential's guess (PET-MAD or PET-OMat) where that lies near the starting structure, and from the starting structure too where the guess goes far. A few collinear magnetic orders are tried wherever a moment survives, and the relaxation keeps the starting symmetry unless such an order lowers it. All this is at 0 K, for perfectly ordered crystals, without zero-point energy, spin–orbit coupling or a Hubbard U. VASP gives the energies, forces and stresses, and our own optimiser moves the atoms and the cell, with the stress corrected for the finite cutoff."}, "structure": {"cell": {"a": 9.339}, "sites": [["La", "2a", 0, 0, 0], ["Ru", "8c", 0.25, 0.25, 0.25], ["Sb", "24g", 0, 0.1583, 0.3405]], "relaxed_in": "optB86b-vdW", "starting_structure": "a calculated one from the Materials Project", "before_relaxation": {"space_group": "Im-3", "cell": {"a": 9.337}, "sites": [["La", "2a", 0, 0, 0], ["Ru", "8c", 0.25, 0.25, 0.25], ["Sb", "24g", 0, 0.1586, 0.3412]]}}, "values": {"volume_Å3_per_atom": 23.96, "density_g_per_cm3": 8.17, "formation_energy_eV_per_atom": -0.336, "band_gap_eV": 0.0, "magnetic_order": "none"}, "notes_on_the_results": {"notes": ["Relaxed LaRu₄Sb₁₂: space group Im-3, 17 atoms in the primitive cell, 23.96 Å³ per atom, 8.17 g/cm³", "Neighbours: La has 12 Sb at 3.51 Å [distorted icosahedron]. Ru has 6 Sb at 2.63 Å [octahedron, angles 84 to 96°]. Sb has 2 Ru at 2.63 Å (125° apart), 2 Sb at 2.96 and 2.98 Å and 1 La at 3.51 Å.", "Formation energy: −0.336 eV per atom, from double hcp La (space group P6_3/mmc), hcp Ru (space group P6_3/mmc) and rhombohedral Sb (space group R-3m).", "Magnetism: no moments survive from a start with parallel spins.", "Band gap (optB86b-vdW): none, so it is a metal. The density of states at the Fermi level, averaged over about 0.1 eV, is 0.52 per eV per atom."]}, "run_times": {"this_calculation": ["VASP, optB86b-vdW single point, 2 runs (17 atoms): 2.1 min (3×3×3 k-mesh, spin-polarised, light settings) and 2.5 min (5×5×5 k-mesh) on 32 vCPUs (AMD EPYC).", "The learned potential PET-OMat, finite-difference Hessian to precondition DFT's relaxation (17 atoms): 10 s on 4 vCPUs (AMD EPYC).", "VASP, optB86b-vdW relaxation (17 atoms, 4×4×4 k-mesh, 3 steps): 5.7 min on 32 vCPUs (AMD EPYC).", "VASP, optB86b-vdW single point with band energies (17 atoms, 5×5×5 k-mesh, bands at 23 k-points): 14 min on 32 vCPUs (Intel Xeon).", "Together these used 13 vCPU-hours."]}}